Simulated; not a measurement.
{"formula": "BiGeSbO6", "space_group": "P-31c", "property": "spin–orbit splittings at the band edges", "method": {"name": "r²SCAN with spin–orbit coupling", "program": "dft", "known_error": "In our tests on 11 semiconductors with no atom heavier than tellurium, r²SCAN's split-off energies were typically 5% under the measured ones (in Carrier and Wei, arXiv:cond-mat/0403409), while its gaps are usually too narrow, and its spin splittings have had only one test against measurement (Sakano et al., arXiv:1205.3005)."}, "notes": ["The bands, and so the gap, were made self-consistent with spin–orbit coupling, with no atom moved.", "The crystal has an inversion, which with time reversal keeps every level twofold, so no band's spins are split.", "Coordinates of k are in the reciprocal axes of the conventional cell.", "The remaining notes are on the crystal's structure and ground state.", "With spin–orbit coupling a gap in r²SCAN is usually too narrow, so it needn't be nearer the real one than the gap without."], "values": {"r²SCAN_gap_without_the_coupling_eV": 3.02, "r²SCAN_gap_with_the_coupling_eV": 2.52, "valence_top_at": "near k = (0.33, 0.33, 0.33)", "conduction_bottom_at": "Γ", "valence_spin_splitting_meV": 0, "valence_spin_splitting_coefficient_α_eV_Å": 0, "conduction_spin_splitting_meV": 0, "conduction_spin_splitting_coefficient_α_eV_Å": 0}, "structure": {"cell": {"a": 5.139, "c": 10.026}, "sites": [["Bi", "2b", 0, 0, 0], ["Ge", "2c", "1/3", "2/3", 0.25], ["Sb", "2d", "2/3", "1/3", 0.25], ["O", "12i", 0.0121, 0.378, 0.1433]], "relaxed_in": "r²SCAN", "starting_structure": "a calculated one from the Alexandria database"}, "ground_state": {"method": "r²SCAN", "program": "dft", "energy_above_hull_meV_per_atom": 3, "magnetic_order": "none"}, "notes_on_the_results": {"notes": ["Without the coupling, neither edge is a threefold level that lies clear of the other bands, so no split-off energy is given.", "The remaining notes are on the crystal's structure and ground state.", "Without spin–orbit coupling, a wide gap in r²SCAN of an oxide of Bi is typically within about 10% of the measured edge of absorption."]}, "run_times": {"this_property": ["r²SCAN+SOC single point with band energies (18 atoms, 48 k-points, with a search for the band edges over many further k-points): 17 s on 16 vCPUs (AMD EPYC)."]}}